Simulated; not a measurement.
{"formula": "ZnRh2Se4", "space_group": "Fd-3m", "property": "point defect", "of": {"defect": "Br on Se's site"}, "method": {"name": "HSE06 supercell at one k-point, with the atoms held where r²SCAN left them after a search in PBEsol, and corrected for its size", "program": "VASP 6.6.1, with our DFT code for the band gap and the permittivities, and pydefect 0.10.1 for the correction"}, "notes": ["Charges from +1 to −1 were calculated, in a supercell of 56 atoms whose images lie 10.5 Å apart. There, at one mean-value k-point, away from Γ, VASP relaxed ten defect structures with PBEsol, and then, with r²SCAN, the best at each charge that the defect held. A relaxation stops, often at its first step in the second functional, once it is predicted to gain under 4 meV more in the first or 8 meV in the second, and that gain is counted. One that runs out of steps may have up to 50 meV left. The size correction (after Kumagai and Oba) uses a static permittivity of 15.4.", "Only the nearest neighbours are listed, so longer bonds may be left out."], "caution": "Some of these results are doubtful; see the notes after them.", "values": {"host_band_gap_eV": 1.33, "stable_charges": [1, 0], "further_charges_may_be_stable": true, "transition_levels": [{"charges": "+1/0", "above_valence_band_eV": null, "below_conduction_band_eV": null}]}, "structure": {"origin_choice": 2, "cell": {"a": 10.454}, "sites": [["Zn", "8a", 0.125, 0.125, 0.125], ["Rh", "16d", 0.5, 0.5, 0.5], ["Se", "32e", 0.2623, 0.2623, 0.2623]], "relaxed_in": "r²SCAN", "starting_structure": "a calculated one, made by putting other elements into a structure from the Materials Project or the Crystallography Open Database and relaxing it with the learned potential PET-OMat"}, "ground_state": {"method": "r²SCAN", "program": "our DFT code", "energy_above_hull_meV_per_atom": 5, "magnetic_order": "none"}, "notes_on_the_results": {"notes": ["VASP then ran HSE06 on three of the defect's structures and on the perfect cell, with the atoms held. Those are the states that were stable in r²SCAN or might become so, and the hybrid hasn't tested any other charge. The valence-band top is the perfect cell's highest level, moved by r²SCAN's step from its k-point to the true top, and the gap of 1.3 eV is HSE06's by our DFT code.", "A carrier is widely spread in the hybrid. In so small a cell its exchange with itself and the size correction then make its level too deep, so that isn't settled.", "As the Fermi level rises through the gap, the defect's charge goes from +1 to 0. (+1/0) isn't settled, and came out 1.23 eV above the valence-band top and 0.11 eV below the conduction-band bottom. No negative state was found to be stable in the gap (though the crossing (0/−1) lies only 0.36 eV inside the conduction band).", "Counting from the valence-band top, the study from r²SCAN's energies, in the same gap, has (+1/0) shallow, about 0.018 eV from the conduction-band bottom by a hydrogen-like model.", "At a charge of +1, it has 3 Rh at 2.60 Å and 1 Zn at 2.63 Å, where Se had 1 Zn at 2.49 Å and 3 Rh at 2.49 Å. At a charge of 0, with one unpaired electron and 41% of the atoms' spin on one Rh, it has 1 Zn at 2.58 Å and 3 Rh at 2.64 Å, where Se had 1 Zn at 2.49 Å and 3 Rh at 2.49 Å.", "At a charge of 0 a carrier has a wide orbital, which in so small a cell gains up to 0.11 eV too much by exchange with itself, so it may be bound that much less.", "At a charge of −1 the extra electrons spread widely from each of the search's usual starting structures that settled in PBEsol, whose conduction band lies too low. So four distorted starting structures were relaxed again at a k-point where that band lies 0.30 eV higher. None gave a settled structure with those electrons localised in the gap. A DX centre isn't ruled out.", "The remaining notes are on the crystal's structure and ground state.", "At its size, the gap in r²SCAN is typically 20 to 40% too narrow, by our tests, and can be under half the real one."], "on_the_method": {"known_error": "Twenty donors' levels were 0.13 eV from measured ones on average, but the eight deeper than 0.1 eV were 0.3 off and the worst 1.2."}}, "run_times": {"this_property": ["Our DFT code, r²SCAN single point (14 atoms, 3×3×3 k-mesh): 6 s on 4 vCPUs (AMD EPYC).", "Our DFT code, HSE06 single point with band energies (14 atoms, 4×4×4 k-mesh, bands at 3 k-points): 89 s on 16 vCPUs (AMD EPYC).", "Our DFT code, r²SCAN single point with band energies (14 atoms, 4×4×4 k-mesh, bands at 4 k-points): 9 s on 4 vCPUs (Intel Xeon).", "Our DFT code, r²SCAN DFPT Γ-point phonons, permittivity and Born charges with their ground state (14 atoms, 5×5×5 k-mesh, further k-points of its own for the field's response): 72 s on 16 vCPUs (AMD EPYC).", "pydefect, finite-size charge corrections, 12 runs: 2 to 4 s each on 4 vCPUs (AMD EPYC), summing to 28 s.", "Its runs, timed or not, include those on the perfect crystal, and the semilocal search for the defect's structures."]}}